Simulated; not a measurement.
{"formula": "LiAlSi2O6", "space_group": "C2/c", "property": "the elastic constants, and the bulk, shear and Young's moduli, in HSE06", "method": {"name": "small strains in HSE06, starting from the crystal as relaxed in HSE06", "program": "dft", "run_in": "HSE06", "as_run": ["The DFT code strained the relaxed crystal in HSE06. Its stresses are corrected for a coarse k-mesh by runs of r²SCAN."], "in_general": "The crystal is relaxed in HSE06, with D3 dispersion if its ground state is in HSE06+D3 or has layers, chains or molecules, and strained slightly along each independent direction, in its magnetic order. Each cell's atoms are relaxed on a coarse k-mesh, and r²SCAN's change of stress on a fine one corrects for that, except in magnetic, correlated or nearly gapless insulators. The moduli are Hill's means at 0 K. The DFT code relaxes the crystal and each strained cell's atoms, and gives the stresses. Our own scripts combine them and fit the constants."}, "notes": ["The DFT code strained the relaxed crystal in HSE06. Its stresses are corrected for a coarse k-mesh by runs of r²SCAN."], "values": {"bulk_modulus_in_HSE06_in_GPa": 144, "shear_modulus_in_HSE06_in_GPa": 83, "Young's_modulus_in_HSE06_in_GPa": 208}, "structure": {"cell": {"a": 9.515, "b": 8.385, "c": 5.223, "beta": 110.54}, "sites": [["Li", "4e", 0, 0.2299, 0.25], ["Al", "4e", 0, 0.5938, 0.25], ["Si", "8f", 0.2067, 0.0934, 0.7423], ["O", "8f", 0.1093, 0.4172, 0.1412], ["O", "8f", 0.1347, 0.2666, 0.7009], ["O", "8f", 0.1451, 0.0165, 0.4366]], "relaxed_in": "HSE06", "starting_structure": "a measured one from the Crystallography Open Database"}, "notes_on_the_results": {"notes": ["Elastic constants in GPa (atoms relaxed under strains of about 1%, x along a and y in the plane of a and b): C₁₁ = 224, C₁₂ = 94.7, C₁₃ = 106, C₂₂ = 221, C₂₃ = 89.6, C₃₃ = 279, C₄₄ = 102, C₅₅ = 103, C₆₆ = 78.8, C₁₅ = 33.4, C₂₅ = 3.1, C₃₅ = −16.5, C₄₆ = 3.5.", "A polycrystal, by Hill's mean: bulk modulus 144 GPa, shear modulus 82.7 GPa, Young's modulus 208 GPa, Poisson's ratio 0.26.", "Held at the hybrid's lattice and not its own, and with its atoms relaxed, r²SCAN gives a bulk modulus of 146 GPa and a shear modulus of 84.6 GPa."]}, "run_times": {"this_calculation": ["r²SCAN relaxation in a fixed cell for the elastic constants, 9 runs (20 atoms, 96 k-points): from 24 s to 79 s (both of those: 10 steps) on 16 vCPUs, summing to 6.9 min.", "HSE06 relaxation in a fixed cell for the elastic constants, 8 runs (20 atoms, 18 k-points): from 87 s to 4.2 min (both of those: 7 steps) on 16 vCPUs, summing to 22 min.", "r²SCAN single point for the elastic constants, 12 runs (20 atoms): from 5 s (18 k-points) to 12 s (96 k-points) on 4 vCPUs (Intel Xeon), summing to 87 s.", "r²SCAN single point for the elastic constants, 4 runs (20 atoms, 96 k-points): 3 to 6 s each on 16 vCPUs, summing to 17 s.", "Together these used 7.9 vCPU-hours."]}}